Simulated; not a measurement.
{"formula": "NiAu2GaO6", "space_group": "C2/c", "property": "refractive index and optical absorption", "method": {"name": "r²SCAN+U by independent particles, moved to HSE06's gap, without excitons, local fields, phonons or spin–orbit coupling", "program": "dft", "known_error": "We have no test on magnets, and in our tests on 54 other crystals with direct gaps over 1.2 eV, it missed the refractive index measured below the gap by 3% on average."}, "notes": ["Spin–orbit coupling, which is left out, narrows the band gap by an estimated 0.05 eV, and may move the onsets by as much.", "The onsets share the error of HSE06's gap. In our tests on 44 magnetic insulators of 3d metals, HSE06 missed the measured gap, mostly an edge of absorption, by 0.7 eV on average, and was usually too wide.", "The remaining notes are on the crystal's structure and ground state.", "In our tests on oxides, the gap in r²SCAN with a U missed measured ones by 0.5 eV on average, and was about as often too wide as too narrow.", "r²SCAN+U can choose the wrong magnetic order, or give one to a crystal that really has none."], "caution": "Some of these results are doubtful; see the notes after them.", "values": {"refractive_index_at_long_wavelengths": 2.63, "electronic_permittivity": 6.93, "refractive_index_at_589_nm": 2.94, "refractive_index_at_589_nm_by_polarisation": {"perpendicular to the ab plane": 2.54, "along b": 3.11, "along a": 3.13}, "birefringence_at_long_wavelengths": 0.517, "birefringence_at_589_nm": 0.598, "abbe_number": null, "onset_of_direct_absorption_at_1_per_μm_eV": 2.26, "onset_above_band_gap_eV": 0.04, "onset_of_direct_absorption_at_10_per_μm_eV": 2.67, "direct_absorption_at_589_nm_per_μm": 0, "efficiency_of_an_ideal_solar_cell_0.5_μm_thick_by_direct_absorption_percent": 17.1}, "structure": {"cell": {"a": 11.226, "b": 7.268, "c": 5.643, "beta": 102}, "sites": [["Ni", "4e", 0, 0.112, 0.25], ["Au", "8f", 0.2418, 0.3628, 0.2415], ["Ga", "4e", 0, 0.7031, 0.25], ["O", "8f", 0.0715, 0.2965, 0.0991], ["O", "8f", 0.0857, 0.0778, 0.6281], ["O", "8f", 0.169, 0.3843, 0.7152]], "relaxed_in": "r²SCAN+U (U = 2.4 eV on Ni)", "starting_structure": "a calculated one from the Alexandria database"}, "ground_state": {"method": "r²SCAN+U", "program": "dft", "energy_above_hull_meV_per_atom": 113, "magnetic_order": "antiferromagnetic"}, "notes_on_the_results": {"notes": ["Every transition is moved up by 1.30 eV, which makes the least direct gap 2.22 eV, as in HSE06. That is also its band gap.", "The transition across r²SCAN+U's least direct gap is weak: its Kane energy 2|p|²/m is 0.03 eV, as a mean over polarisations. Several states lie at each end, and the Kane energy is summed over those at one end. The first transition at that point whose mean Kane energy is 1 eV or more lies 2.40 eV higher.", "Some polarisation reaches 1 per μm at 2.23 eV, and at 2.36 eV all of them do, a spread of 0.14 eV. The first polarisation lies along b and the last at 42° from a, 90° apart.", "Up to 9 eV, the mean ε₂, smoothed by 0.1 eV, has a peak of 10 at 5.5 eV.", "The mean index rises by 0.2288 from 656 to 486 nm, for an Abbe number of 8.5, which doesn't count, since the crystal absorbs at or near those wavelengths.", "Sunlight (AM1.5G) offers 10.3 mA/cm² above the band gap of 2.22 eV, of which a film 500 nm thick on a mirror, with no reflection at its front, absorbs 9.7. With only the radiative loss of a perfect absorber with that gap, a film's efficiency would be 17.1%. That is as uncertain as the absorption near the edge.", "The shift exceeds the gap that it corrects, so the strength of the absorption near the edge is uncertain. Where that absorption is strong, the index is uncertain too, even at long wavelengths. In a magnet one shift for all transitions is crude, and those within an ion's own shell, which colour many such crystals, are missing. If p, d or f levels of Au form a band edge, spin–orbit coupling mixes them, which can brighten a weak or forbidden transition, though not one that parity forbids, and can shrink the spread between polarisations."]}, "run_times": {"this_property": ["HSE06 single point with band energies (40 atoms, 16 k-points, bands at 5 k-points, spin-polarised): 66 s on 32 vCPUs (AMD EPYC).", "r²SCAN+U single point with independent-particle optics (40 atoms, 96 k-points, 334 bands, k·p interpolation between the k-points, spin-polarised): 3.4 min on 16 vCPUs (AMD EPYC).", "r²SCAN+U single point with independent-particle optics (40 atoms, 96 k-points, 1 k-point for the optics, 69 empty bands, spin-polarised): 1.7 min on 16 vCPUs (AMD EPYC).", "Together these used 1.9 vCPU-hours."]}}